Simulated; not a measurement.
{"formula": "Sn3TeS8", "space_group": "R-3m", "property": "Seebeck coefficient against doping and temperature", "of": {"carriers": "electrons"}, "method": {"name": "Boltzmann equation at a constant relaxation time, on HSE06's bands with spin–orbit coupling, as our own script fitted them to its levels and r²SCAN's", "program": "The DFT code and BoltzTraP2 26.3.1", "known_error": "In our tests on 16 doped crystals with gaps under 1 eV in r²SCAN, it missed 66 measured coefficients by 20 μV/K in the median, and nine in ten by under 70."}, "notes": ["BoltzTraP2 interpolated the bands from 518 k-points that symmetry leaves distinct, and misses further points near the edges by about 1 meV.", "Each mass is that of one parabolic band with as many electrons and the same conductivity or Seebeck coefficient. Those are of the electrons alone, and count the undoped crystal's own among them.", "The values without an axis are for grains of all orientations side by side.", "While one sign of carrier conducts, the coefficient depends on how the relaxation time changes with energy, and not on its length. The second set of values has scattering in proportion to the density of states, which in doped crystals missed measurements by more, nearly always falling short, and sometimes had the wrong sign.", "Doping only moves the Fermi level in the static crystal's bands, which is crude at 10²¹ per cm³. Phonon drag and polarons are left out, and whether the crystal can be so doped or so heated isn't calculated.", "The remaining notes are on the crystal's structure and ground state.", "Without spin–orbit coupling, a narrow gap in r²SCAN+rVV10 of a compound of Sb, Te, Hg or Tl can be too wide as well as too narrow."], "caution": "Some of these results are doubtful; see the notes after them.", "values": {"net_doping_per_cm3": [1e+18, 1e+19, 1e+20, 1e+21], "seebeck_coefficient_microvolt_per_K": {"300 K": [-446, -253, -91, -23], "600 K": [-536, -340, -157, -50], "900 K": [-476, -392, -205, -77]}, "seebeck_coefficient_with_scattering_by_density_of_states_microvolt_per_K": {"300 K": [-395, -206, -61, -1], "600 K": [-486, -290, -114, -4], "900 K": [-505, -339, -153, -12]}, "seebeck_coefficient_by_axis_microvolt_per_K": {"a": {"300 K": [-447, -253, -91, -24], "600 K": [-537, -340, -158, -52], "900 K": [-462, -393, -206, -80]}, "c": {"300 K": [-446, -252, -90, -21], "600 K": [-535, -338, -155, -44], "900 K": [-525, -389, -201, -66]}}, "conductivity_over_relaxation_time_1e18_per_ohm_m_s": {"300 K": [0.065, 0.65, 6.3, 50], "600 K": [0.063, 0.63, 6.1, 49], "900 K": [0.077, 0.6, 5.9, 48]}, "conductivity_over_relaxation_time_by_axis_1e18_per_ohm_m_s": {"a": {"300 K": [0.075, 0.75, 7.3, 58], "600 K": [0.072, 0.72, 7.0, 58], "900 K": [0.089, 0.7, 6.8, 56]}, "c": {"300 K": [0.046, 0.46, 4.4, 32], "600 K": [0.044, 0.44, 4.3, 32], "900 K": [0.051, 0.42, 4.0, 30]}}, "undoped_seebeck_coefficient_microvolt_per_K": {"600 K": -257, "900 K": -186}, "undoped_seebeck_coefficient_with_scattering_by_density_of_states_microvolt_per_K": {"600 K": -754, "900 K": -500}, "undoped_seebeck_coefficient_by_axis_microvolt_per_K": {"a": {"600 K": -186, "900 K": -138}, "c": {"600 K": -558, "900 K": -390}}, "undoped_conductivity_over_relaxation_time_1e18_per_ohm_m_s": {"600 K": 0.0011, "900 K": 0.042}, "undoped_conductivity_over_relaxation_time_by_axis_1e18_per_ohm_m_s": {"a": {"600 K": 0.0014, "900 K": 0.05}, "c": {"600 K": 0.00064, "900 K": 0.024}}, "undoped_carriers_of_each_sign_per_cm3": {"600 K": 1.2e+16, "900 K": 4.6e+17}, "fermi_level_above_the_conduction_band_bottom_eV": {"300 K": [-0.07, 0.0, 0.11, 0.46], "600 K": [-0.19, -0.07, 0.09, 0.45], "900 K": [-0.33, -0.16, 0.05, 0.42]}, "conductivity_mass_in_electron_masses": {"300 K": [0.43, 0.43, 0.45, 0.57], "600 K": [0.45, 0.45, 0.46, 0.58], "900 K": [0.47, 0.47, 0.48, 0.59]}, "seebeck_mass_in_electron_masses": {"300 K": [0.69, 0.69, 0.7, 0.77], "600 K": [0.7, 0.7, 0.7, 0.85], "900 K": [0.71, 0.71, 0.72, 0.89]}, "highest_power_factor_over_relaxation_time_1e10_W_per_m_K2_s": {"300 K": 5.6, "600 K": 15, "900 K": 28}, "doping_at_that_power_factor_per_cm3": {"300 K": 5e+19, "600 K": 1e+20, "900 K": 1e+21}, "seebeck_coefficient_at_that_power_factor_microvolt_per_K": {"300 K": -132, "600 K": -136, "900 K": -77}, "with_a_coefficient_of_at_least_100_microvolt_per_K": {"highest_power_factor_over_relaxation_time_1e10_W_per_m_K2_s": {"900 K": 28}, "doping_at_that_power_factor_per_cm3": {"900 K": 3e+20}, "seebeck_coefficient_at_that_power_factor_microvolt_per_K": {"900 K": -129}}, "gap_of_these_bands_eV": 0.96}, "structure": {"cell": {"a": 7.395, "c": 18.018}, "sites": [["Sn", "9d", 0.5, 0, 0.5], ["Te", "3b", 0, 0, 0.5], ["S", "6c", 0, 0, 0.2472], ["S", "18h", 0.1612, 0.8388, 0.0838]], "relaxed_in": "r²SCAN+rVV10", "starting_structure": "a calculated one from the Alexandria database"}, "ground_state": {"method": "r²SCAN+rVV10", "program": "dft", "energy_above_hull_meV_per_atom": 34, "magnetic_order": "none"}, "notes_on_the_results": {"notes": ["The bands are r²SCAN's, corrected by a fit to HSE06's own levels at 38 k-points. Near the edges the fit misses a point that is left out of it by about 2 meV, on average.", "The bands have a gap of 0.96 eV, against a gap of 0.56 eV in r²SCAN with spin–orbit coupling.", "Within 0.3 eV of their bottom, the conduction bands have minima at Γ (one valley, shared by 2 bands).", "The undoped crystal's own electrons and holes change the coefficient by 10 μV/K or more up to 10¹⁸ per cm³ at 900 K, and the second set's often at heavier doping and lower temperature too. Those values hang on the gap, and on giving electrons and holes the same relaxation time.", "The undoped values hang on the gap, and the coefficient above all on the assumption that electrons and holes have the same relaxation time. At 600 K they hold only for a perfect crystal, since a real one's defects can outnumber so few carriers. At 300 K the gap is too wide for the sums to give them.", "The highest power factor is sought among the dopings of 10¹⁷ to 10²¹ per cm³ that give the coefficient the carriers' own sign, and leave the Fermi level within 0.5 eV of the gap. At 900 K it is still rising at one of those limits. At 900 K its coefficient is under 100 μV/K in size, so the carriers' own conduction of heat would leave a poor thermoelectric.", "The remaining notes are on the crystal's structure and ground state.", "The crystal's relaxation began in space group C2/m with 12 atoms in the primitive cell, and ended within 0.03 Å of the higher symmetry of space group R-3m."]}, "run_times": {"this_property": ["r²SCAN single point, 2 runs (12 atoms): 7 s (3×3×3 k-mesh) and 16 s (5×5×5 k-mesh) on 4 vCPUs (AMD EPYC).", "r²SCAN single point with band energies, 2 runs (12 atoms, 72 k-points): 8 s (bands at 50 k-points) and 14 s (bands at 134 k-points) on 16 vCPUs (AMD EPYC).", "r²SCAN+SOC single point with band energies, 8 runs (12 atoms, 4×4×4 k-mesh): from 10 s (bands at 7 k-points) to 85 s (bands at 117 k-points) on 16 vCPUs, summing to 4.3 min.", "Gaussian-process model of a hybrid's correction to the bands, 3 runs: 1 to 2 s each on 4 vCPUs (AMD EPYC), summing to 5 s.", "HSE06+SOC single point with band energies, 2 runs (12 atoms, 16 k-points, light settings): 95 s (bands at 13 k-points) and 1.8 min (bands at 18 k-points) on 16 vCPUs (AMD EPYC).", "BoltzTraP2, band interpolation and Boltzmann transport (12 atoms, 7 bands, 518 irreducible k-points): 5 s on 4 vCPUs (AMD EPYC).", "BoltzTraP2, band interpolation and search for valleys (12 atoms, 7 bands, 518 irreducible k-points): 4 s on 4 vCPUs (AMD EPYC).", "Together these used 2.2 vCPU-hours."]}}